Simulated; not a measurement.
{"formula": "Zr7As2P2", "space_group": "Imm2", "property": "relaxed structure and formation energy", "method": {"name": "r²SCAN", "program": "dft", "known_error": "On compounds other than oxides and halides in our tests, it missed measured formation enthalpies by 0.06 eV per atom and volumes by 1.6% on average. Its competing phases and elements may have used any of our builds. Put on one zero, their energies agreed within 0.13 meV per atom in nine of ten, but about one magnetic run in fifty ended in another state."}, "notes": ["A learned potential took the relaxation's first steps, and DFT finished it. No distortion of lower symmetry was looked for, except any that an order of spins or orbitals brings, so the crystal may be unstable against one.", "The hull is built from a list of measured and predicted phases of these elements, in the same method. Most of those were relaxed by a learned potential and then loosely by DFT, which in a few left the potential's cell as it was.", "In our tests the cohesive energies of 22 transition metals missed by 0.4 eV per atom on average, and a compound carries its elements' errors in proportion.", "The states at the Fermi level are averaged over about 0.1 eV.", "A label such as Zr1 counts that element's sites, in the structure's order.", "Our list of phases has no other structure of this formula, so none was compared."], "values": {"formation_energy_eV_per_atom": -1.187, "energy_above_hull_meV_per_atom": 19, "cohesive_energy_eV_per_atom": 5.95, "band_gap_eV": 0.0, "states_at_fermi_level_per_eV_per_atom": 0.47, "unenhanced_sommerfeld_coefficient_mJ_per_K2_per_mol_of_atoms": 1.11, "density_g_per_cm3": 6.58, "volume_Å3_per_atom": 19.52, "magnetic_order": "none", "dimensions_of_bonding": 3, "is_polar": true, "nearest_neighbours_Å": {"Zr–P": 2.63, "Zr–As": 2.74}, "neighbours": {"Zr1": "3 As (1 at 2.76 and 2 at 2.80 Å) and 12 Zr at 3.25 to 3.78 Å", "Zr2": "2 P at 2.66 Å, 3 As (1 at 2.74 and 2 at 2.77 Å) and 10 Zr at 3.16 to 3.78 Å", "Zr3": "3 P (2 at 2.63 and 1 at 2.75 Å), 1 As at 2.75 Å and 10 Zr at 3.16 to 3.66 Å", "Zr4": "3 P (2 at 2.76 and 1 at 3.03 Å), 2 As at 2.82 Å and 10 Zr at 3.21 to 3.66 Å", "As1": "7 Zr (2 at 2.74, 1 at 2.76 and 4 at 2.82 Å)", "As2": "8 Zr (2 at 2.75, 4 at 2.77 and 2 at 2.80 Å)", "P": "8 Zr at 2.63 to 3.03 Å"}, "lowest_mixture_of_other_formulas": [{"formula": "Zr7As4", "space_group": "C2/m", "share_of_atoms": 0.5, "formation_energy_eV_per_atom": -1.126, "structure_is_from": "the Materials Project"}, {"formula": "Zr7P4", "space_group": "C2/m", "share_of_atoms": 0.5, "formation_energy_eV_per_atom": -1.286, "structure_is_from": "the Materials Project"}], "energy_above_that_mixture_meV_per_atom": 19}, "structure": {"cell": {"a": 3.66, "b": 14.045, "c": 8.356}, "sites": [["Zr", "2a", 0, 0, 0], ["Zr", "4d", 0, 0.117, 0.4068], ["Zr", "4d", 0, 0.3218, 0.6165], ["Zr", "4d", 0, 0.3524, 0.2349], ["As", "2a", 0, 0, 0.6699], ["As", "2b", 0, 0.5, 0.7536], ["P", "4d", 0, 0.2454, 0.9198]], "relaxed_in": "r²SCAN", "before_relaxation": {"source": "a calculated one from the Alexandria database", "space_group": "Imm2", "cell": {"a": 3.661, "b": 14.102, "c": 8.377}, "sites": [["Zr", "2a", 0, 0, 0], ["Zr", "4d", 0, 0.1173, 0.4072], ["Zr", "4d", 0, 0.3218, 0.6171], ["Zr", "4d", 0, 0.3523, 0.2355], ["As", "2a", 0, 0, 0.6696], ["As", "2b", 0, 0.5, 0.754], ["P", "4d", 0, 0.245, 0.9199]]}}, "notes_on_the_results": {"notes": ["Through its 1 to 3 As and 0 to 3 P, each Zr shares a face with 0 to 1 Zr, edges with 2 to 9 Zr, and corners with 13 to 16 Zr (Zr–As/P–Zr 72 to 158°).", "The formation energy is relative to ω-Zr (lower in r²SCAN than its usual form), black As (not its usual form) and black P (measured enthalpies usually start from red P or else from white P, which lies higher).", "No lower state came from starting with parallel spins."]}, "run_times": {"relaxation_and_ground_state": ["The learned potential PET-MAD, first guess at the structure, which DFT may not use (11 atoms): 11 s on 4 vCPUs (AMD EPYC).", "r²SCAN single point, 4 runs (11 atoms): from 18 s (192 k-points, light settings) to 39 s (192 k-points, spin-polarised, light settings) on 4 vCPUs (AMD EPYC), summing to 1.8 min.", "r²SCAN single point (11 atoms, 480 k-points): 15 s on 16 vCPUs (AMD EPYC).", "r²SCAN relaxation (11 atoms, 216 k-points, 7 steps): 18 s on 16 vCPUs (AMD EPYC).", "r²SCAN single point with band energies (11 atoms, 225 k-points, bands at 205 k-points): 22 s on 16 vCPUs (AMD EPYC).", "Together these used 23 vCPU-minutes."]}}